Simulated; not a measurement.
{"formula": "Hf2ZrTiN4", "space_group": "P2/m", "property": "band gap", "method": {"name": "HSE06, without phonons or spin–orbit coupling", "program": "dft", "known_error": "In our tests HSE06 closed several narrow gaps, of up to 0.3 eV, and an optical one of 0.75 eV. A zero can also be false where the real crystal has a lower symmetry."}, "notes": ["The calculation keeps the crystal's symmetry, so it could miss a gap that needs orbitals or charges to order, or atoms to pair."], "values": {"band_gap_eV": 0.0}, "structure": {"cell": {"a": 5.484, "b": 3.175, "c": 5.491, "beta": 109.47}, "sites": [["Hf", "1a", 0, 0, 0], ["Hf", "1f", 0, 0.5, 0.5], ["Zr", "1e", 0.5, 0.5, 0], ["Ti", "1g", 0.5, 0, 0.5], ["N", "2m", 0.2455, 0, 0.7428], ["N", "2n", 0.2503, 0.5, 0.2557]], "relaxed_in": "r²SCAN", "starting_structure": "a calculated one from the Alexandria database"}, "ground_state": {"method": "r²SCAN", "program": "dft", "energy_above_hull_meV_per_atom": 63, "band_gap_eV": 0.0, "band_gap_with_spin_orbit_eV": 0.0, "magnetic_order": "none"}, "run_times": {"this_property": ["HSE06 single point with band energies (8 atoms, 150 k-points, bands at 12 k-points): 14 s on 16 vCPUs (AMD EPYC).", "HSE06 single point (8 atoms, 150 k-points): 13 s on 16 vCPUs (AMD EPYC).", "Together these used 7.2 vCPU-minutes."]}}